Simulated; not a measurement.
{"formula": "CaVSb2O8", "space_group": "Cmmm", "property": "a calculation that gave no result", "of": {"calculation": "magnetocrystalline anisotropy", "settings": {"functional": "r2SCAN", "self-consistent": false}}, "method": {"name": "magnetocrystalline anisotropy, for the crystal as relaxed in r²SCAN+U (U = 1 eV on V)", "program": "dft"}, "notes": ["The remaining notes are on the crystal's structure and ground state.", "r²SCAN+U can choose the wrong magnetic order, or give one to a crystal that really has none.", "A U can give moments to a compound with one d electron that really has none, as it does the metal SrVO₃, and VO₂, whose ions really pair."], "structure": {"cell": {"a": 6.561, "b": 6.913, "c": 6.27}, "sites": [["Ca", "2a", 0, 0, 0], ["V", "2d", 0, 0, 0.5], ["Sb", "4l", 0, 0.5, 0.2551], ["O", "4i", 0, 0.3234, 0], ["O", "4j", 0, 0.3031, 0.5], ["O", "8o", 0.2036, 0, 0.2857]], "relaxed_in": "r²SCAN+U (U = 1 eV on V)", "starting_structure": "a calculated one from the Alexandria database"}, "ground_state": {"method": "r²SCAN+U", "program": "dft", "energy_above_hull_meV_per_atom": 122, "magnetic_order": "antiferromagnetic"}, "notes_on_the_results": {"notes": ["The anisotropy is not settled, since the spins' response to spin–orbit coupling could not be solved in second variation. Self-consistent runs, which don't need that response, weren't made."]}, "run_times": {"this_calculation": ["r²SCAN single point with force-theorem magnetic anisotropy, stopped by an error (24 atoms, 4×4×4 k-mesh, spin-polarised): 33 s on 16 vCPUs (Intel Xeon).", "r²SCAN single point (24 atoms, 4×4×4 k-mesh, spin-polarised): 41 s on 4 vCPUs (Intel Xeon).", "pymatgen, Ewald sums of magnetic dipoles: 1 s on 4 vCPUs (AMD EPYC).", "Together these used 12 vCPU-minutes."]}}